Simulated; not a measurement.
{"formula": "SrAl2Te4", "space_group": "Cccm", "property": "refractive index and optical absorption", "method": {"name": "r²SCAN+rVV10 by independent particles, moved to HSE06's gap, without excitons, local fields, phonons or spin–orbit coupling", "program": "dft", "known_error": "In our tests on 54 crystals with direct gaps over 1.2 eV, it missed the refractive index measured below the gap by 3% on average, while Abbe numbers were about a quarter too high, and absorption near the edge was often only half the measured."}, "notes": ["If p, d or f levels of Te form a band edge, spin–orbit coupling mixes them, which can brighten a weak or forbidden transition, though not one that parity forbids, and can shrink the spread between polarisations.", "The onsets share the error of HSE06's gap. In our tests on 150 semiconductors to which it gave 1 to 4 eV, HSE06 missed the measured gap by 0.3 eV on average, and was up to about 1 eV too narrow in ionic ones.", "Coordinates of k are in the reciprocal axes of the conventional cell.", "The remaining notes are on the crystal's structure and ground state.", "The gap in r²SCAN+rVV10 is typically 20 to 30% too narrow, by our tests.", "With spin–orbit coupling a gap in r²SCAN+rVV10 is usually too narrow, so it needn't be nearer the real one than the gap without."], "caution": "Some of these results are doubtful; see the notes after them.", "structure": {"cell": {"a": 6.726, "b": 11.732, "c": 11.765}, "sites": [["Sr", "4a", 0, 0, 0.25], ["Al", "8l", 0.001, 0.2571, 0], ["Te", "8k", 0.25, 0.25, 0.1723], ["Te", "8l", 0.2391, 0.9221, 0]], "relaxed_in": "r²SCAN+rVV10", "starting_structure": "a calculated one from the Alexandria database"}, "values": {"refractive_index_at_long_wavelengths": 2.59, "electronic_permittivity": 6.7, "refractive_index_at_589_nm": 2.8, "refractive_index_at_589_nm_by_polarisation": {"along a": 2.96, "along b": 2.72, "along c": 2.72}, "birefringence_at_long_wavelengths": 0.191, "birefringence_at_589_nm": 0.245, "abbe_number": null, "onset_of_direct_absorption_at_1_per_μm_eV": 3.2, "onset_above_band_gap_eV": 0.98, "onset_of_direct_absorption_at_10_per_μm_eV": 3.46, "direct_absorption_at_589_nm_per_μm": 0, "efficiency_of_an_ideal_solar_cell_0.5_μm_thick_by_direct_absorption_percent": 2.3}, "ground_state": {"method": "r²SCAN+rVV10", "program": "dft", "energy_above_hull_meV_per_atom": 0, "magnetic_order": "none"}, "notes_on_the_results": {"notes": ["Every transition is moved up by 0.35 eV, which makes the least direct gap 2.33 eV, as in HSE06. The band gap in HSE06 is 2.22 eV, and without phonons nothing is absorbed between the two.", "The transition across r²SCAN+rVV10's least direct gap, at the zone-boundary point k = (0, 1, 0), is forbidden or nearly so: its Kane energy 2|p|²/m is under 0.01 eV. The first transition at that point whose mean Kane energy is 1 eV or more lies 1.34 eV higher.", "Direct absorption that is under 1 per μm, but can still matter in a thick piece, begins at the least direct gap of 2.33 eV.", "Some polarisation reaches 1 per μm at 3.14 eV, and at 3.27 eV all of them do, a spread of 0.13 eV. By axis, it is first reached at 3.27 eV along a, 3.23 eV along b and 3.14 eV along c.", "Up to 9 eV, the mean ε₂, smoothed by 0.1 eV, has a peak of 16 at 5.1 eV.", "The mean index rises by 0.1890 from 656 to 486 nm, for an Abbe number of 9.5, which doesn't count, since the crystal absorbs at or near those wavelengths.", "Sunlight (AM1.5G) offers 10.3 mA/cm² above the band gap of 2.22 eV, of which a film 500 nm thick on a mirror, with no reflection at its front, absorbs 1.3 by direct transitions. With only the radiative loss of a perfect absorber with that gap, a film's efficiency would be 2.3%.", "Spin–orbit coupling, which is left out, narrows the least direct gap by 0.08 eV, and may move the onsets by as much."]}, "run_times": {"this_property": ["HSE06 single point with band energies (14 atoms, 24 k-points, bands at 5 k-points): 21 s on 16 vCPUs (AMD EPYC).", "r²SCAN+rVV10 single point with independent-particle optics (14 atoms, 48 k-points, 24-point k-mesh for the optics, 170 bands, k·p interpolation between the k-points): 1.9 min on 4 vCPUs (AMD EPYC).", "r²SCAN+rVV10 single point with independent-particle optics (14 atoms, 48 k-points, 1 k-point for the optics, 38 empty bands): 40 s on 4 vCPUs (AMD EPYC).", "Together these used 16 vCPU-minutes."]}}